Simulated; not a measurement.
{"formula": "Sr(NO3)2", "space_group": "Pa-3", "property": "point defect", "of": {"defect": "F on O's site"}, "method": {"name": "r²SCAN supercell at one k-point, searched from several starting structures in PBEsol, corrected for its size, and set against HSE06's band edges", "program": "VASP 6.6.1, with our DFT code for the band edges and the permittivity, and pydefect 0.10.1 for the correction", "known_error": "Twenty donors' levels were 0.15 eV from measured ones on average, but the seven deeper than 0.1 eV were 0.4 off and the worst 1.4, and localised holes were up to 0.8 eV too deep; formation energies were 0.5 eV off for Schottky and Frenkel pairs, nearly all in halides, and a like calculation of neutral oxygen vacancies was 0.8 eV off."}, "notes": ["Charges from +1 to −1 were calculated, in a supercell of 72 atoms whose images lie 11.0 Å apart. There, at one mean-value k-point, away from Γ, VASP relaxed ten defect structures with PBEsol, and then, with r²SCAN, the best at each charge that the defect held. A relaxation stops, often at its first step in the second functional, once it is predicted to gain under 4 meV more in the first or 8 meV in the second, and that gain is counted. One that runs out of steps may have up to 50 meV left. The size correction (after Kumagai and Oba) uses a static permittivity of 5.6.", "The remaining notes are on the crystal's structure and ground state.", "The gap in r²SCAN is typically 20 to 30% too narrow, by our tests."], "caution": "Some of these results are doubtful; see the notes after them.", "structure": {"cell": {"a": 7.767}, "sites": [["Sr", "4a", 0, 0, 0], ["N", "8c", 0.3412, 0.3412, 0.3412], ["O", "24d", 0.0273, 0.7296, 0.7806]], "relaxed_in": "r²SCAN", "starting_structure": "a measured one from the Crystallography Open Database"}, "values": {"host_band_gap_eV": 5.88, "stable_charges": [1, 0, -1], "transition_levels": [{"charges": "+1/0", "above_valence_band_eV": null, "below_conduction_band_eV": null}, {"charges": "0/-1", "above_valence_band_eV": 3.61, "below_conduction_band_eV": 2.27, "kind": "hole localised at the defect"}], "formation_energy_with_fermi_level_at_valence_band_top_eV": {"+1": 1.31, "0": 2.44, "-1": 6.06}, "formation_energy_with_fermi_level_in_mid_gap_eV": 2.44, "growth_for_these_energies": {"chemical_potentials_from_elements_at_0_K_eV": {"F": -3.64, "O": -0.51}, "in_equilibrium_with": ["N₂ gas at 1000 K and 1 bar", "solid SrF₂ from the Materials Project", "solid SrO from the Materials Project"]}, "unpaired_electrons": {"+1": 0, "0": 1, "-1": 0}, "capture_of_a_carrier": {"charge_before": 0, "captures": "electron", "zero_phonon_line_eV": 2.27, "relaxation_energy_eV": 1.23, "mean_phonon_energy_meV": 101, "huang_rhys_factor": null, "classical_barrier_to_nonradiative_capture_eV": 0.22, "emission_peak_if_radiative_eV": 1.04, "emission_width_at_300_K_eV": 0.85}}, "ground_state": {"method": "r²SCAN", "program": "our DFT code", "energy_above_hull_meV_per_atom": 0, "magnetic_order": "none"}, "notes_on_the_results": {"notes": ["Aligned by the mean electrostatic potential, HSE06's valence-band top lies 0.93 eV below r²SCAN's, and its conduction-band bottom 0.58 eV above r²SCAN's, whose gap is 4.36 eV with the supercell's settings. Unless it is said below, a deep level stays put while those edges move, so its depth changes by that edge's shift.", "The level (+1/0) isn't settled, since if the localised hole comes out too deep, it comes out too near the valence band. The crossing (+1/−1) doesn't depend on that, and lies 2.37 eV above the valence-band top. At the level (0/−1) the hole is localised on and around one N (one with 2 O neighbours). Its energy is taken from the orbital that it empties, in the distorted cell with that orbital filled, since r²SCAN would spread it out, and moves with the valence-band top from r²SCAN to HSE06.", "At a charge of +1, it has 1 N at 1.49 Å, where O had 1 N at 1.25 Å. At a charge of −1, it has 2 Sr at 2.39 Å, 1 N at 2.52 Å and 3 O at 2.66 to 2.77 Å, where O had 1 N at 1.25 Å and 1 O at 2.89 Å, and lies 0.9 Å off the site. At a charge of 0 the defect has the localised hole. 36% of its orbital is on one N, with 51% in all on two O and 8% on one F nearby. The N's 2 bonds to O, of 1.27 Å, shorten by 0.04 Å. The angle between those two bonds opens from 113° to 125°. Farther out, one F at 2.52 Å moves most, by 0.39 Å inwards.", "By these energies the crystal can't form from N₂ and O₂ at 1000 K and 1 bar (−1.03 eV for N and −1.10 eV for O), so the growth that needs the least of those gases is taken, whether or not it is the best.", "At a charge of 0 the defect can capture an electron from the conduction-band bottom, which frees 2.27 eV. The atoms then move, by 3.9 amu^½ Å in mass-weighted distance, and give 1.23 eV to phonons, so the emission peaks at 1.04 eV. Of that relaxation, 0.38 eV is the correction for the cell's size, mostly for the ions' polarisation beyond it. The motion and its forces are only those within the cell. By the forces that set off that motion, the phonons' mean energy is 101 meV, and so the Huang–Rhys factor is 12. That makes the band 0.83 eV wide at half its height in the cold, and 0.85 eV at 300 K. The two states' parabolas cross 0.22 eV up, which is the classical barrier to capture without light. Any error in HSE06's gap passes into these energies. Stiff modes rule the phonons' mean energy, and far softer ones the atoms' motion, so that Huang–Rhys factor can't be trusted. The electron is taken from its band's edge, though by this method it first traps itself in this crystal, by 1.58 eV, which would lower the zero-phonon line by as much. In our tests in GaN, this method's emission peaks were 0.15 to 0.9 eV too low.", "By this method a hole also traps itself in the perfect crystal, by 1.00 eV, so no more than the rest of its depth binds it to the defect.", "These numbers aren't settled, and are only for information. Counted from the valence-band top, the runs put the level (+1/0) at 1.13 eV.", "Only the nearest neighbours are listed, so longer bonds may be left out. HSE06 often makes so wide a gap too narrow, by a few tenths of an eV or, in the widest, by over 2 eV, so levels may lie further from one edge or both than is given, and one just inside the true gap may be missed. The edges' error also passes into the formation energies of charged states, and of those with a shallow or localised carrier."]}, "run_times": {"this_property": ["Our DFT code, r²SCAN single point (36 atoms, 3×3×3 k-mesh): 7 s on 4 vCPUs (Intel Xeon 6975P-C).", "Our DFT code, HSE06 single point (36 atoms, 3×3×3 k-mesh): 44 s on 16 vCPUs (AMD EPYC).", "Our DFT code, HSE06 single point with band energies (36 atoms, 3×3×3 k-mesh, bands at 1 k-point): 76 s on 16 vCPUs (AMD EPYC).", "Our DFT code, r²SCAN single point with band energies (36 atoms, 54 k-points, bands at 4 k-points): 16 s on 4 vCPUs (AMD EPYC).", "Our DFT code, r²SCAN DFPT Γ-point phonons, permittivity and Born charges with their ground state (36 atoms, 3×3×3 k-mesh, further k-points of its own for the field's response): 47 s on 16 vCPUs (AMD EPYC).", "pydefect, finite-size charge corrections, 13 runs: 2 to 3 s each on 4 vCPUs, summing to 36 s.", "Its runs, timed or not, include those on the perfect crystal, and any on an element, but not those behind its hull of competing phases."]}}